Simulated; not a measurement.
{"what": "The least recoil energy that knocks H off a surface, as in sputtering and in the ion step of plasma atomic layer etching", "surface": "bare Si(100), with buckled dimers (p(2×2)), then modified (added H: 10 in the cell, or 8.5 per nm²)", "kick": "It's given to the H atom, along the outward normal.", "series": "Other records change the material, its ending, the modifier, its coverage, the kicked atoms or the angle.", "method": "Born–Oppenheimer molecular dynamics in plane-wave PAW DFT, with r²SCAN in VASP, a cutoff of 400 eV and no dipole correction. It has a shifted 2×2 mesh, Gaussian smearing of 0.08 eV, whose free energy it follows, and the PAW files H and Si.", "search": "The kicked atoms are given one common velocity, and the rest start still, at 0 K. Velocity Verlet moves them on VASP's forces, with no thermostat and a time step that keeps each move under about 0.1 Å. As bonds stretch, the electrons are solved again from spin-polarised starts, and a lower state is taken. A trial near the threshold then goes back to about where that state became the lower. The energy that it still gains is added to the outward motion of the kicked atoms and their ligands. A trial ends once the leading atom has turned back, or has come clear, with whatever it carries, by 2.5 Å more than the covalent radii's sum and at least 4 Å, or by 0.8 Å less once it's over the whole slab and pulled by under 0.2 eV/Å. One that does neither in 1.6 ps or 700 steps, or that nears the slab's next image, counts as not leaving. One that is clear counts as leaving if it has energy to spare. That is its kinetic energy along the normal, less the binding that remains and the numerical drift of the total energy, of which a hot molecule, or one with atoms that weren't kicked, is charged only its rise's share. The binding comes from the slab and the fragment calculated apart, each neutral and as it stands. Kicks are tried until one that takes it off and one that doesn't lie within 6%. That assumes that a stronger kick never does less, which can fail where the atom runs into others or can take them with it. Where that seemed likely, a weaker kick was tried too.", "limits": "This is one site and one direction, and counts only the first flight. What leaves is taken to be neutral, and the electrons stay in their lowest state that was found. Their total spin is free to change, which a real flight may be too quick for, and would then cost more. There are no vibrations, which would spread the threshold, and no spin–orbit coupling, which would lower it for a heavy open-shell atom. It isn't the ion energy at which sputtering begins, since an ion passes on only part of its energy, and that has to be turned outwards.", "check_against_measurements": "Three thresholds in r²SCAN were checked against electron-beam damage. A threshold's largest part is the energy to free an atom, which was checked by 24 elements' cohesive energies, without zero-point or spin–orbit terms. In r²SCAN those are a mean of 0.36 eV (6%) off, and the differences between elements 0.51 eV (25%), of which 94% have the right sign. The three thresholds meet the marks that were set beforehand, but those differences miss theirs, of 20%, so a comparison between elemental solids is rough. Its bonds to other elements weren't checked.", "slab": "H₂₆Si₅₆, over 118 Å². The slab was cut from the bulk crystal, with 7 atomic layers and an H-capped back. The lowest 2 layers and their H are held. Of the surface before its modification: The p(2×2) buckling stands in for the real face's closely related c(4×2). The modified layer is the lowest, in r²SCAN+rVV10 in our DFT code, of those that learned potentials proposed after 7,966 trial structures. A plasma leaves a layer that is less ordered, and often thicker. Its lattice is r²SCAN+rVV10's, from our DFT code. Its free atoms were relaxed in r²SCAN in VASP, to a largest force of 0.02 eV/Å.", "threshold_in_r²SCAN": {"eV": 3.61, "between_eV": [3.509, 3.702], "found": "as the middle of those two kicks, to within 2.7%", "the_H_leaves_just_above_it_as": "H", "ratio_to_the_frozen_removal_energy": 1.03}, "the_kicked_atoms": {"about": "In r²SCAN, before the kick. Bonds are judged by distance, up to 1.25 times the covalent radii's sum, but none is counted between a compound's cations, and only one for an H on a non-metal. Bader's charges scatter by about 0.1 e between like atoms, and divide a bond between the host's own atoms unreliably.", "kicked_mass_Da": 1.0, "depth_of_the_H_under_the_highest_atom_Å": 0.0, "bonds_to_the_rest_Å": {"H–Si": [1.49]}, "Bader_charges_e": {"the_kicked_H": -0.61, "mean_of_the_atoms_that_hold_it": {"Si": 0.59}}, "the_slab's_gap_on_these_k_points_eV": 1.77}, "frozen_removal_energy": {"about": "The energy to take the kicked atoms far away with every atom frozen, theirs and the slab's, as single points on the r²SCAN structure. The slab and the free atoms are each neutral, and each the lowest that a few starting spins led to. The other methods start from r²SCAN's electronic states, and only rVV10 has long-range dispersion. Nothing relaxes, so it's more than a desorption energy.", "eV": {"r²SCAN": 3.5, "r²SCAN+rVV10": 3.52, "PBEsol": 3.51, "RPBE": 3.35, "HSE06": 3.49}, "the_methods": "agree that it costs energy", "spread_eV": 0.17, "spread_%_of_r²SCAN's": 4.7, "moments_in_r²SCAN_μB": {"free H": 1, "the slab that is left": 1.0}}, "trials_in_r²SCAN": [{"kick_eV": 3.509, "outcome": "the H turned back", "after_fs": 42, "steps_calculated": 40, "highest_rise_Å": 2.23, "gained_by_changes_of_spin_state_eV": 0.02, "drift_of_the_total_energy_%_of_the_kick": -0.2}, {"kick_eV": 3.702, "outcome": "H leaves", "after_fs": 20, "steps_calculated": 33, "highest_rise_Å": 2.38, "kinetic_energy_along_the_normal_eV": 0.18, "binding_that_remains_eV": 0.08, "spare_eV": 0.09, "gained_by_changes_of_spin_state_eV": 0.03, "drift_of_the_total_energy_%_of_the_kick": 0.0}, {"kick_eV": 5.207, "outcome": "H leaves", "after_fs": 10, "steps_calculated": 30, "highest_rise_Å": 2.31, "kinetic_energy_along_the_normal_eV": 1.74, "binding_that_remains_eV": 0.09, "spare_eV": 1.65, "gained_by_changes_of_spin_state_eV": 0.04, "drift_of_the_total_energy_%_of_the_kick": 0.0}], "the_slowest_flight_that_left": {"about": "In r²SCAN, after the kick of 3.702 eV. The rise, the kinetic energy and the pull are along the normal, for the centre of mass of the kicked atoms with any ligands that hung on them, less any that have broken away. Their moment is that within the PAW spheres, which hold only part of it.", "columns": ["fs", "rise_Å", "kinetic_energy_eV", "the_cell's_potential_energy_eV", "pull_back_eV_per_Å", "moment_μB"], "rows": [[2.13, 0.53, 2.61, 1.09, 2.89, 0.0], [4.93, 1.05, 1.21, 2.45, 2.36, 0.0], [9.1, 1.56, 0.53, 3.1, 0.81, 0.32], [15.04, 2.06, 0.26, 3.37, 0.34, 0.36]], "hardest_pull_eV_per_Å": 2.89, "at_a_rise_of_Å": 0.53, "as_H_comes_clear": {"angle_from_the_normal_deg": 26, "kinetic_energy_of_its_sideways_motion_eV": 0.04, "kinetic_energy_of_the_slab_eV": 0.03, "largest_move_of_an_atom_of_the_slab_Å": 0.08}}, "least_energy_of_a_particle_that_could_give_the_kick": {"about": "By the kinematics of one elastic head-on collision, from the r²SCAN threshold. They hold only for one direct hit from behind the atom, as by an electron that has crossed a thin foil, and aren't thresholds for a plasma's ions.", "an_ion_eV": {"He": 5.61, "Ne": 19.9, "Ar": 37.5, "Kr": 76.7, "Xe": 119.0}, "an_electron_keV": 1.66}, "tests_of_the_method": {"The frozen removal energy in r²SCAN on a Γ-centred 3×3 mesh": {"eV": 3.5, "difference_eV": 0.0, "difference_%": 0.0}}, "structure": {"about": "In Å, with atoms counted from 0.", "cell": [[10.872, 0.0, 0.0], [0.0, 10.872, 0.0], [0.0, 0.0, 24.3]], "symbols": ["Si", "Si", "Si", "Si", "Si", "Si", "Si", "Si", "Si", "Si", "Si", "Si", "Si", "Si", "Si", "Si", "H", "H", "H", "H", "H", "H", "H", "H", "H", "H", "H", "H", "H", "H", "H", "H", "Si", "Si", "Si", "Si", "Si", "Si", "Si", "Si", "Si", "Si", "Si", "Si", "Si", "Si", "Si", "Si", "Si", "Si", "Si", "Si", "Si", "Si", "Si", "Si", "Si", "Si", "Si", "Si", "Si", "Si", "Si", "Si", "Si", "Si", "Si", "Si", "Si", "Si", "Si", "Si", "H", "H", "H", "H", "H", "H", "H", "H", "H", "H"], "positions": [[5.436, 5.436, 2.928], [8.154, 8.154, 2.928], [5.436, 0.0, 2.928], [8.154, 2.718, 2.928], [0.0, 5.436, 2.928], [2.718, 8.154, 2.928], [0.0, 0.0, 2.928], [2.718, 2.718, 2.928], [9.513, 6.795, 4.287], [1.359, 9.513, 4.287], [9.513, 1.359, 4.287], [1.359, 4.077, 4.287], [4.077, 6.795, 4.287], [6.795, 9.513, 4.287], [4.077, 1.359, 4.287], [6.795, 4.077, 4.287], [4.622, 4.638, 2.007], [6.25, 6.233, 2.007], [7.356, 7.339, 2.007], [8.951, 8.968, 2.007], [4.644, 10.056, 2.0], [6.227, 0.815, 2.0], [7.338, 1.927, 2.0], [8.969, 3.509, 2.0], [0.791, 6.251, 2.0], [10.08, 4.62, 2.0], [3.533, 8.945, 2.0], [1.903, 7.362, 2.0], [0.814, 0.798, 2.007], [10.057, 10.074, 2.007], [1.92, 1.904, 2.007], [3.515, 3.532, 2.007], [8.156, 5.422, 5.644], [0.025, 8.129, 5.642], [8.133, 0.021, 5.642], [10.865, 2.736, 5.644], [2.695, 5.459, 5.645], [5.417, 8.161, 5.644], [2.732, 10.869, 5.644], [5.463, 2.691, 5.645], [1.358, 6.796, 7.084], [4.075, 9.514, 7.041], [1.383, 1.387, 6.962], [4.078, 4.075, 6.916], [6.766, 6.77, 6.963], [9.514, 9.511, 6.914], [6.799, 1.355, 7.084], [9.511, 4.079, 7.041], [-0.03, 5.428, 8.451], [2.726, 8.183, 8.451], [0.003, 0.004, 8.23], [2.76, 2.76, 8.299], [5.394, 5.394, 8.299], [8.15, 8.15, 8.23], [5.427, 10.842, 8.451], [8.183, 2.726, 8.451], [4.122, 6.759, 9.731], [6.869, 9.433, 9.716], [4.031, 1.395, 9.731], [6.759, 4.122, 9.731], [9.433, 6.869, 9.717], [1.284, 9.592, 9.717], [9.592, 1.284, 9.717], [1.395, 4.031, 9.731], [2.621, 5.532, 11.059], [5.942, 7.649, 10.945], [2.212, 0.503, 10.946], [5.527, 2.626, 11.059], [7.65, 5.941, 10.946], [10.363, 8.662, 10.93], [8.661, 10.363, 10.929], [0.504, 2.211, 10.945], [6.499, 1.655, 11.64], [4.853, 3.301, 12.197], [3.286, 4.866, 12.207], [1.646, 6.507, 11.626], [2.575, 0.121, 12.342], [0.122, 2.573, 12.341], [8.297, 10.727, 12.329], [10.727, 8.298, 12.329], [5.58, 8.03, 12.341], [8.032, 5.578, 12.342]], "held_atoms": [0, 1, 2, 3, 4, 5, 6, 7, 8, 9, 10, 11, 12, 13, 14, 15, 16, 17, 18, 19, 20, 21, 22, 23, 24, 25, 26, 27, 28, 29, 30, 31], "kicked_atoms": [76], "direction_of_the_kick": [0, 0, 1], "moves_of_over_0.2_Å_by_the_end_of_the_trial_at_3.702_eV": {"H 76": [-0.34, 0.36, 2.38]}}, "run_times": ["r²SCAN relaxation in VASP (82 atoms): 300 s on 32 vCPUs (AMD EPYC).", "single point in VASP (r²SCAN), 6 runs (81 to 82 atoms): 85 to 230 s each on 32 vCPUs (AMD EPYC, Intel Xeon).", "single points of a free atom or molecule in VASP, in several spin states (r²SCAN) (1 atoms): 19 s on 16 vCPUs (Intel Xeon).", "a leg of a r²SCAN trajectory in VASP, 4 runs (82 atoms): 1,881 to 4,609 s each on 32 vCPUs (AMD EPYC).", "single points in VASP (r²SCAN, r²SCAN+rVV10, PBEsol, RPBE), 2 runs (81 to 82 atoms): 109 to 318 s each on 32 vCPUs (AMD EPYC).", "single points of a free atom or molecule in VASP, in several spin states (r²SCAN, r²SCAN+rVV10, PBEsol, RPBE) (1 atoms): 44 s on 16 vCPUs (Intel Xeon).", "r²SCAN single point in VASP, with Bader's charges by critic2 (82 atoms): 80 s on 32 vCPUs (AMD EPYC).", "single points in VASP (r²SCAN, HSE06), 2 runs (81 to 82 atoms): 587 to 648 s each on 32 vCPUs (Intel Xeon).", "single points of a free atom or molecule in VASP, in several spin states (r²SCAN, HSE06) (1 atoms): 64 s on 16 vCPUs (AMD EPYC)."]}